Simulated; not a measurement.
{"step": "Co(iPr-amd)2* → Co(iPr-amd)* + iPr-amd*", "covered_by": "Co*, 9 in the cell, or 6.1 a nm²", "abbreviations": {"iPr-amd": "N,N'-diisopropylacetamidinate, C8H17N2"}, "face": "CoSi₂(111)", "about": "Part of a network of reactions for the thermal atomic layer deposition of CoSi2 on itself. The slab was cut from the crystal at rev-vdW-DF2's lattice (a = 5.349 Å), and is 10.7 Å thick, with its lowest 50% of atoms held and Si outermost. In rev-vdW-DF2 it had the lowest surface energy of 18 endings of 9 low-index faces that aren't polar, each in its smallest cell, at chemical potentials midway between those of the film's equilibria with its two neighbouring solids. In rev-vdW-DF2's tests of this slab with Cl, CO and an adatom, a finer k-mesh than the energies' moved an energy of adsorption by up to 0.02 eV (1.6%), a wider cell (where the site was the same) by 0.01 eV (1.2%), and more held layers by 0.09 eV (7.5%), where the percentages are of those energies' mean size.", "method": "Plane-wave PAW DFT in our DFT code. rev-vdW-DF2 made the structures and vibrations, from starts that learned potentials proposed, and r²SCAN+rVV10, optB88-vdW and RPBE are single points on those structures. optB88-vdW is close kin to rev-vdW-DF2, so their agreement shows little. RPBE has no dispersion, so it binds large fragments too weakly, to the slab and to each other. A star marks what is adsorbed. Energies are electronic, with no zero-point energy unless they say so. PET-MAD ran with D3 dispersion. The slab is Co48Si96, with its lowest 72 atoms held, in a cell of 1.49 nm² by 30 Å, with a dipole correction. Its k-mesh is 2×2 shifted for structures and 3×3 shifted for energies, which are extrapolated from a Gaussian smearing of 0.2 eV. Each energy had a search for lower electronic states. rev-vdW-DF2's also tested for a magnet, and the other methods have spin only where it found one. But r²SCAN+rVV10, which favours magnets, was tried with spin on this layer in any case. In a bond or a structure the slab's atoms are marked (s) and the layer's (l), and z is from the slab's highest atom under the layer alone. Atoms count as bonded within 1.22 times the sum of their covalent radii plus 0.1 Å, and hollows of different stacking aren't told apart. Wavenumbers are with the slab held still, so by the reduced mass the stretch of a bond to one of its atoms is too low, by up to about half where that atom is much the lighter. The layer is held still too, so the stretch of a heavy atom's bond to one of its light atoms can be several times too low. The layer serves as the surface. Its atoms stay near their places in the lowest arrangement found in which all touch the slab, and none of the slab's moves by over about 1.8 Å. Each energy is taken against that layer alone. Whatever the equation names is added to the whole layer. Whether such a layer would form, or last at a process's temperature, isn't tested here. Each reactant and product is at its lowest found, in a cell of its own with the whole layer.", "the_layer_alone_in_rev-vdW-DF2": {"copies_by_their_bonds": {"Co to 3 Co and 4 Si": 9}}, "search": "The learned potential PET-MAD began 32 scans, and refined the lowest. DFT tried 2 of its lowest paths, and a lower one may exist. Moves between sites are taken to be faster than the step.", "known_errors": ["Against 15 barriers of small molecules on Ru, Rh, Ir and NiAl, derived from measurements (three are those of functionals that match molecular beams, one of them RPBE), the mean absolute error was 0.41 eV (46% of the mean size) in rev-vdW-DF2, 0.50 (55%) in r²SCAN+rVV10, 0.35 (39%) in optB88-vdW and 0.16 (18%) in RPBE. On average rev-vdW-DF2 put the 7 from the gas 0.56 eV (77%) too low, the 5 splittings on the surface 0.29 eV (31%) too low and the 3 recombinations 0.28 eV (22%) too high. In rev-vdW-DF2, 29 differences between them of over 0.2 eV (0.87 on average) were 58% off, and 86% had the right sign. So rev-vdW-DF2 missed our pass mark (0.2 eV and 25%, with differences under 50% off and 85% right in sign). RPBE met it. Trends between faces are barely tested. No measured case had a halogen, a precursor or a large ligand, or was on Mo or a silicide.", "In all 26 whole reactions that were checked against tabulated enthalpies (of metal halides, carbonyls and RuO₄), all four methods put the way from the gaseous precursor to the film too far uphill, by a mean 1.6 to 1.9 eV a molecule (47% to 57% of the mean size). Their spread doesn't show this error, and how it's shared among the steps is unknown.", "That check is of clean faces. Among spectators only two values were checked, water's binding among O on Ru and CO's barrier to burning among O on Rh (with 0.44 of a layer, against the measured 0.5), and the mean absolute error was 0.18 eV (20% of the mean size) in rev-vdW-DF2, 0.33 (37%) in r²SCAN+rVV10, 0.18 (21%) in optB88-vdW and 0.27 (30%) in RPBE. These are too few for a pass.", "A lower arrangement may exist. A fragment that is no step's reactant has seldom had such a start.", "Of 161 random states and tops on covered faces, a search twice as long from another seed found one lower by over 0.1 eV for 29 (18%), by 1.12 eV at most, and only a higher one for 25. It found one for 1 of the 2 that had none.", "In 14 random cases with no spin in the narrower cells, VASP's r²SCAN+rVV10 gave the saddles' heights over their two ends within 0.008 eV of this program's on average (1.0% of their mean size), and 0.04 eV at worst."], "outcome": "The top is a saddle that was converged on DFT's forces, with a negative curvature along its mode. DFT relaxations from its two sides gave the structures before and after it. Those could stop at 0.05 eV/Å, so either may be a shelf and no true minimum. It's the highest point of a path of several stages, not all of which DFT followed.", "top_above_the_reactants_eV": {"covered": {"rev-vdW-DF2": 0.44, "r²SCAN+rVV10": -0.4, "optB88-vdW": 0.5, "RPBE": 0.23, "range": "0.90 eV, 229% of their mean size (0.90 eV without RPBE)"}}, "top_above_the_free_molecule_eV": {"covered": {"rev-vdW-DF2": -3.44, "r²SCAN+rVV10": -3.63, "optB88-vdW": -3.56, "RPBE": 0.42, "range": "4.05 eV, 147% of their mean size (0.19 eV without RPBE)", "signs": "differ, but only by RPBE's"}}, "rates": {"about": "By transition-state theory, at kT/h over the highest in free energy of the top and the two sides, with no tunnelling, diffusion or count of equivalent paths. Where two fragments meet, a constant is per site, and is to be multiplied by both coverages. The adsorbate's atoms vibrate harmonically on a rigid slab, with imaginary modes and those under 50 cm⁻¹ raised to that, which understates the entropy of what is loosely bound. They leave out the layer's own vibrations and the entropy of its arrangements. The products apart have no energy here, so no rise to them is counted.", "°C": [200, 300, 400], "forward": {"rev-vdW-DF2_zero_point_change_to_the_top_eV": -0.05, "rev-vdW-DF2_prefactor_over_the_top_at_300_°C_per_s": "2.4e+13", "log10_rate_constant_per_s": {"rev-vdW-DF2": [9.1, 9.9, 10.5], "r²SCAN+rVV10": [13.0, 13.1, 13.1], "optB88-vdW": [8.5, 9.4, 10.1], "RPBE": [11.4, 11.8, 12.1], "range": [4.5, 3.7, 3.0], "range_without_RPBE": [4.5, 3.7, 3.0]}}, "from_the_gas": {"about": "Of an ideal gas that is trapped at every collision, and then either leaves or takes this step, on 15 sites a nm².", "collisions_per_site_and_s_at_10_Pa": [4400.0, 4000.0, 3700.0], "log10_chance_per_collision": {"rev-vdW-DF2": [0.0, 0.0, 0.0], "r²SCAN+rVV10": [0.0, 0.0, 0.0], "optB88-vdW": [0.0, 0.0, 0.0], "RPBE": [-13.5, -12.7, -12.1], "range": [13.5, 12.7, 12.1], "range_without_RPBE": [0.0, 0.0, 0.0]}}}, "in_rev-vdW-DF2": {"apart": {"Co(iPr-amd)2*": "Co to 3 Co and 2 Si; N to 1 Co (×2); N to 1 Si"}, "along_the_path": {"before": {"eV_against_the_top_on_the_structures_mesh": -0.12, "parting_Co1–N34_Å": 2.06, "bonded": "Co to 3 Co and 1 Si; N to 1 Co (×3)"}, "top": {"eV_against_the_top_on_the_structures_mesh": 0.0, "parting_Co1–N34_Å": 2.57, "bonded": "Co to 3 Co and 2 Si; N to 1 Co (×3)"}, "after": {"eV_against_the_top_on_the_structures_mesh": -0.11, "parting_Co1–N34_Å": 3.25, "bonded": "Co to 3 Co and 3 Si; N to 1 Co (×3)"}}, "at_the_top": {"bonds_to_the_slab_Å": {"Co1–Co(l)": [2.36, 2.38], "Co1–Si(s)": [2.54, 2.81], "Co1–Co(s)": [2.55], "N7–Co(l)": [1.98], "N34–Co(l)": [1.99], "N45–Co(l)": [1.94]}, "own_bonds_Å": {"C2–C6": 1.49, "Co1–N7": 2.14, "C6–N7": 1.41, "N7–C8": 1.5, "C8–C10": 1.52, "C8–C14": 1.53, "Co1–N18": 2.06, "C6–N18": 1.31, "N18–C19": 1.47, "C19–C21": 1.52, "C19–C25": 1.54, "C29–C33": 1.52, "C33–N34": 1.36, "N34–C35": 1.51, "C35–C37": 1.53, "C35–C41": 1.54, "C33–N45": 1.34, "N45–C46": 1.5, "C46–C48": 1.53, "C46–C52": 1.54}, "bader_charge_e": -0.43, "bader_charges_e": {"Co1": 0.55, "C2": -0.02, "C6": 0.95, "N7": -1.04, "C8": 0.34, "C10": 0.01, "C14": 0.02, "N18": -1.14, "C19": 0.34, "C21": 0.01, "C25": 0.03, "C29": 0.02, "C33": 0.96, "N34": -1.04, "C35": 0.3, "C37": 0.01, "C41": 0.01, "N45": -1.07, "C46": 0.3, "C48": 0.02, "C52": 0.0}, "work_function_eV": {"the_layer_alone": 4.77, "with_it": 3.45}, "moment_of_the_cell_μB": 2.19, "wavenumbers_cm-1": "52i 44 52 60 68 79 81 91 95 103 112 114 127 136 138 144 152 157 162 165 174 182 192 199 206 211 221 230 240 243 250 258 282 290 294 311 321 324 333 369 400 405 413 422 433 438 448 465 479 536 557 560 580 623 701 749 782 799 804 849 863 883 891 897 898 903 907 927 933 935 937 963 971 983 998 998 1004 1083 1087 1101 1105 1106 1112 1113 1118 1131 1144 1150 1160 1231 1264 1274 1277 1284 1301 1302 1321 1323 1330 1334 1337 1339 1345 1346 1357 1360 1366 1367 1375 1391 1408 1411 1414 1417 1421 1423 1426 1427 1430 1433 1434 1440 1443 1444 1448 1449 1452 1455 1462 1467 1533 2607 2791 2827 2852 2860 2879 2902 2927 2940 2942 2943 2943 2953 2962 2969 2973 2981 2988 3001 3003 3004 3005 3011 3018 3021 3022 3023 3024 3026 3034 3063 3065 3092 3140"}}, "notes": ["Each method takes the free molecule at its own lowest spin, with 1 unpaired electron in rev-vdW-DF2, but 3 in r²SCAN+rVV10 and 3 in RPBE. On the surface they all began from rev-vdW-DF2's spin, so one that favours another may bind it too weakly, by up to several tenths of an eV.", "Co(iPr-amd)2* is bound differently on the clean face (Co to 1 Co and 1 Si; N to 1 Si (×2)), so the two faces' values are of unlike states.", "The two faces' tops are bound in unlike ways, so their difference includes a change of path.", "Where a top lies below the reactants or the products, the barrier is only the rise to the higher of those.", "In RPBE the reactant lies above the free molecule at this structure, so barriers and rates from that state mean little there."], "doubts": ["Some of these results are doubtful; see the notes after them."], "notes_on_the_results": {"doubts": ["Co(iPr-amd)2* had the program's warning on its electronic state: changed order.", "The layer alone has a moment in r²SCAN+rVV10 that differs from rev-vdW-DF2's by over 2 μB, so that energy may include the slab's own magnetism."]}, "run_times": ["a search for a fragment's layers with the learned potential PET-MAD (179 atoms): 6,278 s on 16 vCPUs (AMD EPYC).", "anneals by molecular dynamics, and relaxations with a learned potential, and not DFT (153 atoms): 101 s on one shared H100.", "relaxations with a learned potential, and not DFT (153 atoms): 1 s on one shared H100.", "rev-vdW-DF2 relaxation of a slab in our DFT code, 4 runs (153 atoms): 255 to 503 s each on 16 vCPUs (AMD EPYC, Intel Xeon).", "rev-vdW-DF2 single point on a slab in our DFT code, with a search for lower electronic states, 3 runs (153 atoms): 82 to 1,539 s each on 16 vCPUs (AMD EPYC, Intel Xeon).", "a search for a fragment's poses with the learned potential PET-MAD (208 atoms): 6,369 s on 16 vCPUs (Intel Xeon).", "a search for a step's saddles with the learned potential PET-MAD (208 atoms): 5,935 s on 16 vCPUs (AMD EPYC).", "rev-vdW-DF2 search for a saddle and its ends in our DFT code, with the learned potential PET-MAD choosing the steps (208 atoms): 7,626 s on 16 vCPUs (Intel Xeon).", "r²SCAN+rVV10 single point on a slab in our DFT code, with a search for lower electronic states (153 atoms): 297 s on 16 vCPUs (AMD EPYC).", "optB88-vdW single point on a slab in our DFT code, with a search for lower electronic states (153 atoms): 361 s on 16 vCPUs (Intel Xeon).", "RPBE single point on a slab in our DFT code, with a search for lower electronic states (153 atoms): 279 s on 16 vCPUs (Intel Xeon).", "r²SCAN+rVV10 single point on a slab in our DFT code, with a search for lower electronic states, 2 runs (153 to 208 atoms): 686 to 2,664 s each on 32 vCPUs (AMD EPYC).", "rev-vdW-DF2 single point on a slab in our DFT code, with a search for lower electronic states (208 atoms): 709 s on 32 vCPUs (AMD EPYC).", "optB88-vdW single point on a slab in our DFT code, with a search for lower electronic states (208 atoms): 656 s on 32 vCPUs (Intel Xeon).", "RPBE single point on a slab in our DFT code, with a search for lower electronic states (208 atoms): 1,401 s on 32 vCPUs (Intel Xeon).", "rev-vdW-DF2 force constants of an adsorbate by finite differences in our DFT code, 10 runs (208 atoms): 1,648 to 4,502 s each on 16 vCPUs (AMD EPYC, Intel Xeon)."]}